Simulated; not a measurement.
{"formula": "KTlNpCl6", "space_group": "P-31c", "property": "electric field gradients and quadrupole couplings", "method": {"name": "r²SCAN+U (U = 1 eV on Np)", "program": "dft", "known_error": "In our tests on 74 crystals, none a known magnet or with a U, 83 quadrupole couplings lay typically 10% from the measured ones, but small ones can be far off, and in four salts with nearly degenerate d orbitals Fe's Mössbauer splittings were mostly 1.6 to 3 times too large."}, "notes": ["The gradients are for atoms at rest. Vzz is the tensor's principal value of largest size. A coupling is the size of eQVzz/h, for the isotope's tabulated quadrupole moment Q (Stone, IAEA, INDC(NDS)-0833, 2021).", "Spin–orbit coupling is left out, which can move the gradients at and beside Tl and Np. In our tests it moved some heavy elements' by next to nothing, and Bi's in Bi₂Se₃ by over half.", "We haven't compared a gradient at Tl with measurement, so the known error doesn't cover it.", "The gradients are those of the magnetic state, whose order, uneven filling of the orbitals or slight distortion can give a site a gradient or an asymmetry that the structure's symmetry forbids. Where it makes a site's atoms differ, the largest is given. An NQR line leaves out the hyperfine field of that order, which would split it.", "The remaining notes are on the crystal's structure and ground state.", "The ground state's moments on neptunium are the spins alone, without the orbital moments that spin–orbit coupling brings. The real moments on neptunium, and their order, may be quite different, or they may vanish.", "With spin–orbit coupling a gap in r²SCAN+U is usually too narrow, so it needn't be nearer the real one than the gap without.", "r²SCAN+U can choose the wrong magnetic order, or give one to a crystal that really has none."], "caution": "The crystal's structure or ground state is in some doubt; see the notes after the results.", "values": {"sites": {"K": {"Vzz_1e21_V_per_m2": 0.86, "asymmetry": 0.0, "isotope": "39K", "quadrupole_coupling_size_MHz": 1.25, "highest_NQR_line_MHz": 0.626}, "Tl": {"Vzz_1e21_V_per_m2": 3.52, "asymmetry": 0.0}, "Np": {"Vzz_1e21_V_per_m2": null}, "Cl": {"Vzz_1e21_V_per_m2": 5.49, "asymmetry": 0.43, "Vzz_axis": "towards a neighbouring Np", "isotope": "35Cl", "quadrupole_coupling_size_MHz": 10.8, "highest_NQR_line_MHz": 5.58}}}, "structure": {"cell": {"a": 7.678, "c": 12.342}, "sites": [["K", "2c", "1/3", "2/3", 0.25], ["Tl", "2b", 0, 0, 0], ["Np", "2d", "2/3", "1/3", 0.25], ["Cl", "12i", 0.0506, 0.3873, 0.6295]], "relaxed_in": "r²SCAN+U (U = 1 eV on Np)", "starting_structure": "a calculated one from the Alexandria database"}, "ground_state": {"method": "r²SCAN+U", "program": "dft", "energy_above_hull_meV_per_atom": 21, "magnetic_order": "ferromagnetic", "kind_of_order_is_decided_in_this_method": false}, "notes_on_the_results": {"notes": ["In 10²¹ V/m², Vzz comes out as +4.16 (asymmetry 0.00) at Np. That isn't given as a value, since the f shell may be partly filled, and this calculation can't be relied on for which of its orbitals are filled.", "By Löwdin's projections, Cl's p orbital along the axis of Vzz holds 1.72 electrons, and the two across it 1.86 each on average. These counts move charge from anions to cations, so they compare only between sites with like neighbours, and to about 0.03 electron. In our tests an imbalance of under 0.2 electron followed the gradient poorly.", "The remaining notes are on the crystal's structure and ground state.", "The magnetic order is undecided, since the lowest states are too close to rank with confidence. The spins lie 7.6 Å or more apart and hardly couple, so they would be paramagnetic at all but the lowest temperatures.", "The electrons with a U may settle in several states, and this is the lowest that a search found in this cell."]}, "run_times": {"this_property": ["r²SCAN+U single point with electric field gradients (18 atoms, 75 k-points, spin-polarised): 16 s on 16 vCPUs (AMD EPYC).", "r²SCAN+U single point (18 atoms, 75 k-points, spin-polarised): 41 s on 16 vCPUs (Intel Xeon).", "Together these used 15 vCPU-minutes."]}}